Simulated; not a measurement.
{"formula": "Cs2LiPuF6", "space_group": "Fm-3m", "property": "refractive index and optical absorption", "method": {"name": "r²SCAN by independent particles, moved to HSE06's gap, without excitons, local fields, phonons or spin–orbit coupling", "program": "dft", "known_error": "We have no test on magnets, and in our tests on 54 other crystals with direct gaps over 1.2 eV, it missed the refractive index measured below the gap by 3% on average."}, "notes": ["Spin–orbit coupling, which is left out, splits a partly filled f shell, and may change the gap and this spectrum markedly.", "The onsets share the error of HSE06's gap. We have no test on such magnets, and in our tests on four magnetic dioxides of actinides HSE06 missed the measured gap by 0.3 eV on average.", "The remaining notes are on the crystal's structure and ground state.", "A partly filled 5f shell has several states in r²SCAN, and a calculation can end in one that is up to 0.1 eV per atom above the lowest, with another gap and another ranking of the magnetic orders.", "r²SCAN puts the filled 5f levels of plutonium too high and the empty ones too low, so the real gap may be much wider than r²SCAN's, as it was by 1.5 to 2 eV in our tests of three dioxides.", "With spin–orbit coupling a gap in r²SCAN is usually too narrow, so it needn't be nearer the real one than the gap without.", "r²SCAN can choose the wrong magnetic order, or give one to a crystal that really has none."], "caution": "Some of these results are doubtful; see the notes after them.", "values": {"refractive_index_at_long_wavelengths": 1.54, "electronic_permittivity": 2.37, "refractive_index_at_589_nm": 1.55, "abbe_number": 81, "onset_of_direct_absorption_at_1_per_μm_eV": 6.56, "onset_above_band_gap_eV": 2.49, "onset_of_direct_absorption_at_10_per_μm_eV": 6.62, "direct_absorption_at_589_nm_per_μm": 0, "efficiency_of_an_ideal_solar_cell_0.5_μm_thick_by_direct_absorption_percent": 0.0}, "structure": {"cell": {"a": 8.92}, "sites": [["Cs", "8c", 0.25, 0.25, 0.25], ["Li", "4a", 0, 0, 0], ["Pu", "4b", 0.5, 0.5, 0.5], ["F", "24e", 0.2429, 0, 0]], "relaxed_in": "r²SCAN", "starting_structure": "a calculated one from the Alexandria database"}, "ground_state": {"method": "r²SCAN", "program": "dft", "energy_above_hull_meV_per_atom": 54, "magnetic_order": "ferromagnetic", "kind_of_order_is_decided_in_this_method": false}, "notes_on_the_results": {"notes": ["Every transition is moved up by 2.65 eV, which makes the least direct gap 4.08 eV, as in HSE06. That is also its band gap, to within 0.02 eV.", "The transition across r²SCAN's least direct gap, at X, is forbidden or nearly so: its Kane energy 2|p|²/m is under 0.01 eV. No transition at that point up to 3.0 eV higher has a mean Kane energy of 1 eV.", "Direct absorption that is under 1 per μm, but can still matter in a thick piece, begins at the least direct gap of 4.08 eV.", "Some polarisation reaches 1 per μm at 4.49 eV, but from 4.55 to 6.56 eV none does, and only at 6.57 eV do they all. In between, the strongest absorption falls back to 0.00 per μm, at 4.71 eV.", "Up to 11 eV, the mean ε₂, smoothed by 0.1 eV, has peaks of 1.2 at 6.9 eV, 0.51 at 7.5 eV, 0.23 at 9.1 eV and 0.59 at 10.6 eV.", "The shift exceeds the gap that it corrects, so the strength of the absorption near the edge is uncertain. Where that absorption is strong, the index is uncertain too, even at long wavelengths. In a magnet one shift for all transitions is crude, and those within an ion's own shell, which colour many such crystals, are missing. Its magnetic order, with its orbitals, has less symmetry than the given structure, and so adds to any difference between polarisations. Domains, or warmth, would average that part out. With Pu, spin–orbit coupling could lower the edge by anything from almost nothing to about 1.2 eV, and no value from this spectrum is corrected for that. If p, d or f levels of Pu form a band edge, spin–orbit coupling mixes them, which can brighten a weak or forbidden transition, though not one that parity forbids, and can shrink the spread between polarisations. r²SCAN misplaces the f levels of Pu, so the transitions from or to them are unreliable.", "A weaker band lies below the main absorption, and the onset at 1 per μm may be either's.", "The remaining notes are on the crystal's structure and ground state.", "The ground state's moments on plutonium are the spins alone, without the orbital moments that spin–orbit coupling brings. The real moments on plutonium, and their order, may be quite different, or they may vanish.", "The magnetic order is undecided, since the lowest states are too close to rank with confidence.", "A distortion to a lower symmetry strains the crystal by up to 0.4% and shifts atoms by up to 0.04 Å, which is averaged out in the structure that is given."]}, "run_times": {"this_property": ["HSE06 single point with band energies, 2 runs (10 atoms, 75 k-points, bands at 6 k-points, spin-polarised): 1.7 to 2.9 min each on 16 vCPUs (Intel Xeon).", "PBEsol+U single point, 2 runs (10 atoms, 16 k-points, spin-polarised): 7 to 10 s each on 4 vCPUs (Intel Xeon).", "PBEsol+U search for the lowest filling of the orbitals (10 atoms, 16 k-points, spin-polarised, light settings): 13 s on 4 vCPUs (Intel Xeon).", "r²SCAN single point with independent-particle optics, 2 runs (10 atoms, 6×6×6 k-mesh, spin-polarised): 39 s (1 k-point for the optics, 27 empty bands) and 4.7 min (48 empty bands, k·p interpolation between the k-points) on 4 vCPUs (Intel Xeon).", "Together these used 97 vCPU-minutes."]}}